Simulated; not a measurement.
{"material": "amorphous SiO₂/largely crystalline HfO₂ with an oxide layer of 75% Ce and 25% Tc", "family": "dipole layers between amorphous silica and largely crystalline hafnia", "design": {"dopant": "Ce", "codopant": "Tc", "share": 25}, "added_cations_1e14_per_cm2": {"Ce": 5.44, "Tc": 1.81}, "method": "Learned potentials made this structure. NEP89 quenched the two films, and PET-MAD relaxed them, and then, with every mass set to 25 u, melted the middle of the stack at 5000 K, held it at 3200 K for 4.5 ps, cooled it to 1400 K in 9 ps and then to 100 K, and relaxed it. r²SCAN at 500 eV (PAW, Γ point, dipole correction) then relaxed it for up to 12 steps, towards 0.12 eV/Å. Atoms tagged 0 stayed where the potentials put them, and those tagged 2 moved as one body. The undoped stacks' and crystalline oxides' values were calculated beforehand in the DFT code, with the same PAW files. A threshold shift is the vacuum step of a blank, which is the same stack with a layer of HfO₂, less this stack's. In trials with Tc alone, no chain of bonds joined the silica to the hafnia in 8 of 11 cells. The shift of such a cell is that of two separate faces with the oxide between them, and not of a bonded gate stack.", "check_against_measurements": "This method missed its check: for six elements, differences between mean shifts were 0.32 V off, where 0.25 was allowed and predicting no change gives 0.44. That supports a large change's direction, and not its size. The other quantities are unchecked. No measured shift was compared for Ce. No measured shift was compared for Tc.", "limits": "There is no silicon channel, gate metal or fixed charge, and the layer was put at the interface by hand. The potentials have no explicit long-range electrostatics. PET-MAD's energies favour large dipoles more than r²SCAN's do, so it probably exaggerates differences between layers. The slab's free faces can set its gap. The melt's height is fixed by an assumed volume for each oxide, which the added thickness mostly repeats.", "note": "This is one small glass. Its step scatters from glass to glass by 0.6 to 1.2 V, depending on the layer, so only the mean of many is a prediction. A state's shares are as the DFT code divides it among the atoms, and another division would give other shares.", "zero_of_the_shifts": "The blank only adds HfO₂ to HfO₂, which should shift nothing, yet its vacuum step lies 0.26 ± 0.05 V from that of the stack with no layer, for an unknown cause. So the zero of these shifts is unsure by about that much, and those from the blank were mostly more negative than the measured ones.", "threshold_shift_of_all_cells_V": {"mean": -0.52, "standard_error": 0.061, "cells": 114, "mean_from_the_stack_with_no_layer": -0.253}, "r2SCAN": {"vacuum_step_hafnia_less_silica_eV": -0.864, "slab_gap_eV": 0.844, "highest_filled_state_shares": {"Si": 0.0, "O": 0.94, "Hf": 0.06, "Ce": 0.0, "Tc": 0.0}, "lowest_empty_state_shares": {"Si": 0.0, "O": 0.06, "Hf": 0.0, "Ce": 0.93, "Tc": 0.01}, "threshold_shift_V": -0.296, "largest_force_left_eV_per_angstrom": 0.142, "dopants": {"Ce": {"effective_coordination_number": 5.0, "oxygen_bond_angstrom": 2.234, "share_of_its_oxygens_on_Si": 0.16, "share_of_its_oxygens_on_Hf": 0.65}, "Tc": {"effective_coordination_number": 4.1, "oxygen_bond_angstrom": 1.734, "share_of_its_oxygens_on_Si": 0.11, "share_of_its_oxygens_on_Hf": 0.22}}, "Si_O_Si_bridges": 45, "oxygens_on_one_Si": 6, "O_O_bonds": 0}, "structure_from_the_learned_potentials": {"cell_angstrom": [10.5, 10.5, 31.0], "elements": "Si Si O O Si O Si O Si Si O O O O O O Si O O Si O O Si O O O O O Si O O O O Si O O Si Si O O Si O Si Si O O Si Si O O O O O O Si O O O O O O O Si O O Si O Si Si O O Si O O O O O O Hf O Hf O O O Hf O O O O O O O Hf O O Hf O O O Hf O Hf Hf Hf Hf O Hf O Hf Hf O Hf O O O O O Hf O O Hf Hf O O Hf Hf O O O O O O O O O Hf Hf O O O Hf O Hf Hf O Ce O O Ce O O O O O Ce Tc O O O O O O O O Ce Ce Tc O O Ce O", "tags": "010100001110000111011110010011111110011000011100010101100011100111101110222111122111211111221222111121221221211221212112212121111211122211211112111111111111111111111111111", "positions_angstrom": [[4.026, 0.804, 6.386], [8.994, 4.108, 11.054], [7.85, 9.579, 5.54], [7.857, 6.796, 9.966], [6.425, 9.243, 6.298], [7.815, 1.216, 8.754], [9.622, 6.257, 6.215], [5.628, 2.714, 9.033], [5.031, 7.869, 11.105], [2.864, 2.518, 10.83], [1.767, 2.847, 11.952], [0.784, 2.546, 5.695], [5.471, 4.987, 5.746], [0.204, 5.222, 5.515], [9.85, 6.064, 7.834], [5.438, 7.727, 9.535], [6.963, 2.149, 9.739], [1.958, 10.034, 9.937], [6.724, 6.075, 7.807], [6.433, 6.483, 9.287], [10.127, 4.541, 9.953], [3.667, 3.862, 10.456], [1.835, 4.068, 13.057], [9.876, 7.841, 5.868], [8.093, 5.905, 5.706], [4.939, 9.462, 11.401], [2.8, 4.302, 5.634], [1.184, 4.244, 7.708], [7.826, 6.834, 11.594], [6.443, 1.169, 10.912], [1.596, 6.126, 9.597], [2.21, 2.027, 9.453], [8.41, 5.371, 11.967], [4.778, 4.067, 9.308], [5.708, 5.201, 9.948], [3.598, 0.368, 7.92], [8.024, 10.09, 8.664], [2.088, 6.624, 11.106], [3.224, 3.623, 13.854], [4.524, 2.376, 6.23], [1.084, 0.961, 5.998], [5.212, 10.276, 5.914], [9.383, 9.387, 6.11], [8.89, 9.558, 11.671], [0.029, 8.494, 14.61], [3.908, 1.444, 11.471], [1.238, 4.073, 6.096], [2.177, 0.593, 8.708], [4.113, 4.438, 7.887], [7.587, 1.259, 14.993], [6.049, 7.687, 5.899], [3.655, 7.054, 11.266], [2.629, 0.649, 5.518], [8.082, 10.47, 12.744], [7.02, 0.148, 13.974], [6.734, 9.429, 7.9], [9.28, 9.691, 7.715], [1.032, 0.646, 7.586], [7.806, 3.426, 10.181], [4.59, 5.854, 14.455], [1.294, 7.984, 11.452], [10.432, 10.447, 5.417], [4.257, 4.004, 6.33], [5.565, 0.702, 13.285], [8.302, 4.031, 15.36], [1.45, 9.616, 11.481], [8.224, 9.591, 10.182], [0.467, 5.274, 8.728], [5.207, 0.518, 11.685], [0.396, 10.049, 16.844], [8.776, 8.007, 12.167], [6.55, 6.152, 6.213], [5.531, 9.761, 24.771], [7.997, 8.342, 23.429], [2.982, 9.885, 24.884], [10.123, 2.508, 16.765], [4.96, 5.068, 17.013], [0.205, 1.141, 22.82], [0.559, 4.866, 20.515], [0.005, 9.913, 24.927], [9.833, 1.338, 24.574], [4.196, 10.172, 20.2], [0.304, 8.196, 22.95], [9.743, 7.754, 18.498], [9.6, 4.676, 24.442], [2.604, 9.524, 15.414], [6.92, 2.391, 20.962], [6.897, 7.933, 19.355], [2.287, 10.172, 12.745], [0.245, 4.846, 22.781], [3.093, 6.542, 24.812], [8.021, 4.49, 23.258], [5.804, 2.012, 17.219], [0.597, 3.001, 24.721], [8.466, 6.368, 24.902], [6.753, 9.946, 23.201], [0.137, 4.517, 18.524], [0.562, 0.8, 14.433], [5.466, 4.961, 22.66], [5.746, 6.525, 18.249], [5.561, 1.286, 22.966], [5.384, 8.593, 20.558], [4.236, 8.224, 24.323], [1.926, 2.997, 23.195], [6.279, 9.339, 16.642], [2.749, 8.252, 22.908], [1.638, 9.948, 23.278], [10.268, 6.841, 20.756], [4.288, 1.038, 24.575], [0.623, 8.504, 19.932], [1.472, 9.915, 21.216], [9.658, 8.017, 24.479], [0.406, 6.428, 24.783], [5.406, 8.233, 22.597], [2.827, 4.79, 22.968], [4.881, 0.385, 16.203], [5.814, 1.728, 25.583], [3.824, 4.971, 20.739], [4.056, 3.016, 21.314], [8.684, 2.948, 25.283], [6.962, 6.316, 23.385], [7.083, 4.303, 21.08], [8.072, 0.858, 23.854], [5.732, 4.797, 19.716], [4.356, 4.925, 24.477], [8.516, 6.723, 19.784], [7.53, 2.816, 17.782], [4.46, 6.873, 19.969], [4.985, 2.993, 15.498], [3.512, 3.002, 24.646], [8.884, 4.706, 20.379], [8.348, 9.451, 16.798], [7.317, 6.478, 21.445], [5.585, 6.754, 24.759], [2.766, 1.134, 23.054], [1.72, 6.452, 23.214], [8.958, 4.175, 17.279], [4.6, 1.921, 18.738], [6.044, 4.281, 25.263], [6.632, 7.339, 16.552], [5.166, 1.489, 20.791], [7.798, 5.752, 18.126], [0.531, 1.162, 20.623], [6.874, 2.795, 24.344], [4.811, 8.544, 17.896], [9.35, 2.72, 14.278], [6.262, 7.201, 11.98], [6.565, 10.154, 21.233], [8.919, 7.431, 16.424], [9.9, 10.089, 19.747], [2.549, 1.662, 16.255], [9.914, 5.779, 16.298], [2.536, 4.746, 16.123], [10.39, 10.115, 11.606], [3.413, 1.25, 14.45], [4.127, 4.626, 15.473], [9.656, 2.092, 19.518], [1.834, 5.478, 12.242], [1.773, 1.247, 19.014], [2.055, 8.673, 18.626], [0.653, 3.92, 14.117], [9.38, 3.007, 12.156], [6.698, 0.36, 18.031], [2.554, 4.362, 19.335], [3.287, 10.237, 18.129], [1.643, 3.103, 17.777], [0.908, 9.819, 15.232], [1.181, 3.034, 21.25], [2.076, 6.137, 21.116], [8.882, 0.802, 18.104], [6.623, 9.264, 14.652]]}, "structure_after_r2SCAN": {"cell_angstrom": [10.5, 10.5, 31.0], "elements": "Si Si O O Si O Si O Si Si O O O O O O Si O O Si O O Si O O O O O Si O O O O Si O O Si Si O O Si O Si Si O O Si Si O O O O O O Si O O O O O O O Si O O Si O Si Si O O Si O O O O O O Hf O Hf O O O Hf O O O O O O O Hf O O Hf O O O Hf O Hf Hf Hf Hf O Hf O Hf Hf O Hf O O O O O Hf O O Hf Hf O O Hf Hf O O O O O O O O O Hf Hf O O O Hf O Hf Hf O Ce O O Ce O O O O O Ce Tc O O O O O O O O Ce Ce Tc O O Ce O", "tags": "010100001110000111011110010011111110011000011100010101100011100111101110222111122111211111221222111121221221211221212112212121111211122211211112111111111111111111111111111", "positions_angstrom": [[4.026, 0.804, 6.386], [8.97, 4.132, 11.035], [7.85, 9.579, 5.54], [7.83, 6.855, 9.942], [6.425, 9.243, 6.298], [7.815, 1.216, 8.754], [9.622, 6.257, 6.215], [5.628, 2.714, 9.033], [4.988, 7.879, 11.052], [2.826, 2.546, 10.77], [1.646, 2.842, 11.809], [0.784, 2.546, 5.695], [5.471, 4.987, 5.746], [0.204, 5.222, 5.515], [9.85, 6.064, 7.834], [5.379, 7.713, 9.483], [6.97, 2.165, 9.721], [1.934, 10.027, 9.914], [6.724, 6.075, 7.807], [6.411, 6.492, 9.274], [10.128, 4.56, 9.961], [3.656, 3.88, 10.445], [1.716, 4.017, 12.951], [9.876, 7.841, 5.868], [8.093, 5.905, 5.706], [4.889, 9.481, 11.295], [2.8, 4.302, 5.634], [1.184, 4.244, 7.708], [7.792, 6.873, 11.566], [6.432, 1.189, 10.893], [1.59, 6.144, 9.576], [2.209, 2.047, 9.388], [8.38, 5.408, 11.931], [4.782, 4.07, 9.304], [5.708, 5.205, 9.948], [3.598, 0.368, 7.92], [8.024, 10.09, 8.664], [2.061, 6.62, 11.089], [3.11, 3.493, 13.696], [4.524, 2.376, 6.23], [1.084, 0.961, 5.998], [5.212, 10.276, 5.914], [9.383, 9.387, 6.11], [8.848, 9.591, 11.678], [-0.232, 8.381, 14.699], [3.852, 1.451, 11.402], [1.238, 4.073, 6.096], [2.177, 0.593, 8.708], [4.113, 4.438, 7.887], [7.277, 1.057, 15.106], [6.049, 7.687, 5.899], [3.62, 7.063, 11.253], [2.629, 0.649, 5.518], [8.068, 10.529, 12.768], [6.887, 0.06, 13.904], [6.734, 9.429, 7.9], [9.28, 9.691, 7.715], [1.032, 0.646, 7.586], [7.798, 3.456, 10.138], [4.356, 5.716, 14.322], [1.264, 7.98, 11.45], [10.432, 10.447, 5.417], [4.257, 4.004, 6.33], [5.488, 0.677, 13.19], [8.034, 3.848, 15.426], [1.403, 9.604, 11.427], [8.187, 9.613, 10.193], [0.467, 5.274, 8.728], [5.161, 0.534, 11.59], [0.171, 10.07, 16.876], [8.725, 8.043, 12.175], [6.55, 6.152, 6.213], [5.472, 9.5, 24.554], [7.938, 8.081, 23.211], [2.922, 9.623, 24.667], [10.04, 2.446, 16.481], [4.952, 4.752, 16.745], [0.165, 0.934, 22.596], [0.205, 4.594, 20.456], [-0.055, 9.651, 24.71], [9.774, 1.077, 24.357], [4.128, 9.852, 19.964], [0.245, 7.919, 22.72], [9.531, 7.605, 18.378], [9.541, 4.414, 24.224], [2.312, 9.339, 15.299], [6.874, 2.092, 20.568], [6.703, 7.714, 19.073], [2.28, 10.201, 12.65], [0.164, 4.55, 22.586], [3.034, 6.281, 24.595], [7.962, 4.229, 23.04], [5.748, 1.712, 16.886], [0.538, 2.74, 24.504], [8.407, 6.106, 24.685], [6.694, 9.685, 22.984], [0.098, 4.298, 18.463], [0.257, 0.61, 14.303], [5.444, 4.64, 22.49], [5.569, 6.305, 17.985], [5.502, 1.024, 22.748], [5.272, 8.285, 20.407], [4.177, 7.963, 24.105], [1.867, 2.736, 22.978], [6.133, 9.03, 16.338], [2.69, 7.99, 22.691], [1.578, 9.686, 23.061], [10.016, 6.572, 20.625], [4.229, 0.777, 24.358], [0.449, 8.226, 19.812], [1.414, 9.651, 21.008], [9.599, 7.756, 24.262], [0.347, 6.166, 24.566], [5.343, 7.98, 22.415], [2.767, 4.528, 22.75], [4.668, 0.095, 15.951], [5.755, 1.467, 25.366], [3.626, 4.681, 20.309], [4.143, 2.817, 20.983], [8.624, 2.686, 25.066], [6.903, 6.055, 23.167], [6.777, 4.007, 20.861], [8.013, 0.596, 23.636], [5.61, 4.619, 19.422], [4.296, 4.664, 24.259], [8.294, 6.502, 19.583], [7.442, 2.401, 17.677], [4.29, 6.639, 19.732], [4.765, 2.713, 15.299], [3.453, 2.741, 24.428], [8.606, 4.422, 20.113], [8.18, 9.156, 16.564], [7.095, 6.247, 21.204], [5.526, 6.493, 24.541], [2.707, 0.872, 22.836], [1.66, 6.19, 22.996], [8.818, 3.876, 17.344], [4.575, 1.589, 18.454], [5.985, 4.019, 25.046], [6.488, 7.05, 16.27], [5.125, 1.178, 20.478], [7.646, 5.546, 17.916], [0.512, 0.91, 20.398], [6.814, 2.534, 24.126], [4.595, 8.211, 17.527], [9.233, 2.704, 14.281], [6.22, 7.223, 11.927], [6.495, 9.866, 20.999], [8.794, 7.077, 16.256], [9.718, 9.854, 19.78], [2.312, 1.416, 16.019], [9.823, 5.443, 16.299], [2.416, 4.597, 15.968], [10.359, 10.115, 11.586], [3.279, 1.017, 14.274], [3.971, 4.417, 15.294], [9.77, 1.842, 19.118], [1.786, 5.461, 12.202], [1.821, 0.962, 18.874], [1.821, 8.433, 18.446], [0.557, 3.888, 14.028], [9.308, 3.026, 12.139], [6.472, -0.02, 17.812], [2.803, 4.071, 18.701], [3.179, 9.923, 17.909], [1.469, 2.812, 17.61], [0.633, 9.74, 15.264], [1.192, 2.826, 20.964], [1.863, 5.764, 20.813], [8.598, 0.359, 18.085], [6.468, 9.094, 14.354]]}, "run_times": ["melt and quench of 2 cells with the learned potential PET-MAD, 64 runs (171 atoms): 2,659 to 7,281 s each on 4 vCPUs (AMD EPYC, Intel Xeon).", "r²SCAN relaxation, 127 runs (171 atoms): 703 to 15,956 s each on 16 vCPUs (AMD EPYC, Intel Xeon).", "HSE06 single point, 4 runs (171 atoms): 905 to 3,491 s each on 16 vCPUs (AMD EPYC, Intel Xeon).", "r²SCAN relaxation, with no result as it passed its time limit: 21,604 s on 16 vCPUs (AMD EPYC)."]}